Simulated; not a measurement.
{"formula": "LiPbBrCl2", "space_group": "Cmcm", "property": "orbital make-up of the electronic states", "method": {"name": "r²SCAN+rVV10, with Löwdin's projections of the states", "program": "our DFT code", "known_error": "In our tests on 61 crystals, our DFT code and VASP agreed within 0.05 eV on a centre and 1 point on a share nine times in ten, but another choice of orbitals often changes a share by 10 to 60% of itself, and typically moves a centre by 0.1 eV, or by 0.3 for an early metal's d and 0.7 for a metal's p."}, "notes": ["Our DFT code projects the states on free atoms' orbitals, made orthogonal by Löwdin's method, and our own script averages over energy, so counts and shares are approximate.", "A shell's centre is the mean energy of the middle 80% of its filled states, over all its element's atoms, and its marks are the means around their 10% and 90% points. Its count includes its share of the bonds, so a formally empty shell has one too.", "Energies are from the valence-band top, and states are counted down to −17 eV. A shell may have gaps between its marks, so its centre is a mean and needn't be a level. Weight in a distant band can pull a mark far out, and the centre too.", "The shares of the highest filled and the lowest empty state are means over any states that are degenerate with them. Those within 0.3 eV can differ, since a flatter band nearby can outweigh that state.", "The rest of the states lies in shells that aren't named, such as most elements' outer s, or in no orbital, as between the atoms. Most metals' empty p shells aren't projected on, so their neighbours' counts and shares take in part of that weight.", "These states are calculated without spin–orbit coupling, which would split Br 4p and Pb 6p.", "The remaining notes are on the crystal's structure and ground state.", "Without spin–orbit coupling, the gap in r²SCAN+rVV10 of a halide of Tl or Pb is typically about 10% too narrow.", "With spin–orbit coupling a gap in r²SCAN+rVV10 is usually too narrow, so it needn't be nearer the real one than the gap without."], "structure": {"cell": {"a": 4.163, "b": 15.956, "c": 7.706}, "sites": [["Li", "4a", 0, 0, 0], ["Pb", "4c", 0, 0.3126, 0.25], ["Br", "4c", 0, 0.4953, 0.25], ["Cl", "8f", 0, 0.1544, 0.4959]], "relaxed_in": "r²SCAN+rVV10", "starting_structure": "a calculated one from the Alexandria database"}, "values": {"filled_shells": {"Pb 6s": {"electrons_per_atom": 2.0, "centre_eV": -5.86, "lower_mark_eV": -7.3, "upper_mark_eV": -0.4}, "Pb 6p": {"electrons_per_atom": 1.3, "centre_eV": null, "lower_mark_eV": null, "upper_mark_eV": -1.3}, "Br 4p": {"electrons_per_atom": 5.6, "centre_eV": -1.13, "lower_mark_eV": -2.7, "upper_mark_eV": -0.3}, "Cl 3p": {"electrons_per_atom": 5.5, "centre_eV": -1.9, "lower_mark_eV": -3.3, "upper_mark_eV": -0.6}}, "shares_within_0.3_eV_of_the_valence_band_top_percent": {"Br 4p": 49, "Cl 3p": 36, "Pb 6s": 12, "Pb 6p": 2, "the rest": 1}, "shares_within_0.3_eV_of_the_conduction_band_bottom_percent": {"Pb 6p": 75, "Cl 3p": 11, "Br 4p": 2, "Pb 6s": 1, "the rest": 11}, "shares_of_the_highest_filled_state_percent": {"Br 4p": 47, "Cl 3p": 37, "Pb 6s": 13, "Pb 6p": 2, "the rest": 1}, "shares_of_the_lowest_empty_state_percent": {"Pb 6p": 76, "Cl 3p": 10, "Br 4p": 2, "Pb 6s": 1, "the rest": 12}}, "ground_state": {"method": "r²SCAN+rVV10", "program": "our DFT code", "energy_above_hull_meV_per_atom": 52, "magnetic_order": "none"}, "notes_on_the_results": {"notes": ["Part of Pb 6p lies far down, among the s bands, which pull its lower mark down to −14.1 eV, and can pull its centre too, which comes out at −4.12 eV, so neither is given as a value."]}, "run_times": {"this_property": ["Our DFT code, r²SCAN+rVV10 single point with density of states (10 atoms, 144 k-points, 1,568-point k-mesh for the density of states): 26 s on 16 vCPUs (Intel Xeon)."]}}